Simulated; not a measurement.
{"formula": "Li7TaO6", "space_group": "R3", "property": "Pockels effect", "method": {"name": "r²SCAN perturbation theory for χ⁽²⁾, the Raman tensors, the Born charges and the vibrations at Γ, in a clamped cell at 0 K and at low optical frequency", "program": "The DFT code, with our own scripts for combining those by Veithen, Gonze and Ghosez's formula", "known_error": "In our tests on ten bulk crystals with gaps over 1.5 eV in r²SCAN, a main entry was typically 16% from the measured one and 0.6 to 1.3 times it, but three or four times off against films of AlN and GaN, and other entries were rougher."}, "notes": ["r is in Voigt's notation, with x along a and z along c. Symmetry gives the entries that aren't listed, and all change sign in the inverted crystal.", "Each largest value is over all polarisations of the light and directions of the field. The field's sense, which isn't given, is the one that makes r positive, and its parts' signs follow that.", "A field E changes the refractive index n by −n³rE/2.", "The values leave out spin–orbit coupling.", "The remaining notes are on the crystal's structure and ground state.", "In a wide-gap oxide of Ti, V, Nb, Ta, Mo or W, the gap in r²SCAN is typically 0 to 15% below the measured edge of absorption, by our tests."], "caution": "Some of these results are doubtful; see the notes after them.", "structure": {"cell": {"a": 5.516, "c": 14.576}, "sites": [["Li", "3a", 0, 0, 0], ["Li", "9b", 0.0061, 0.3893, 0.4619], ["Li", "9b", 0.0161, 0.729, 0.5641], ["Ta", "3a", 0, 0, 0.3476], ["O", "9b", 0.0487, 0.6766, 0.095], ["O", "9b", 0.0556, 0.3538, 0.9322]], "relaxed_in": "r²SCAN", "starting_structure": "a calculated one from the Materials Project"}, "values": {"largest_r_pm_per_V": 0.97, "largest_n3r_pm_per_V": 5.55, "largest_n3r_over_the_permittivity_along_the_field_pm_per_V": 0.49, "of_the_largest_r": {"light_polarised": "at θ = 73° from z and φ = −37° from x", "field": "at θ = 84° from z and φ = 178° from x", "electrons_part_pm_per_V": 0.35, "ions_part_pm_per_V": 0.62, "clamped_permittivity_along_the_field": 11.4, "vibrations_that_give_most": [{"frequency_cm-1": 536, "part_pm_per_V": 0.24, "kinetic_energy": "77% on O and 23% on Li"}, {"frequency_cm-1": 216, "part_pm_per_V": 0.24, "kinetic_energy": "44% on Li, 28% on Ta and 28% on O"}, {"frequency_cm-1": 388, "part_pm_per_V": 0.22, "kinetic_energy": "71% on Li and 27% on O"}]}, "r_pm_per_V": {"r22": 0.83, "r33": 0.55, "r51": 0.26, "r11": 0.21, "r41": -0.18, "r13": -0.16}, "electrons_parts_pm_per_V": {"r22": 0.41, "r33": 0.04, "r51": -0.06, "r11": 0.05, "r41": 0.0, "r13": -0.07}, "ions_parts_pm_per_V": {"r22": 0.43, "r33": 0.51, "r51": 0.33, "r11": 0.16, "r41": -0.18, "r13": -0.09}, "refractive_indices_for_light_polarised": {"across c": 1.786, "along c": 1.824}}, "ground_state": {"method": "r²SCAN", "program": "dft", "energy_above_hull_meV_per_atom": 35, "magnetic_order": "none"}, "notes_on_the_results": {"notes": ["The electrons' response keeps r²SCAN's own gap, which is about 5.1 eV on its k-mesh, though a mesh can miss the band edges. The cell is clamped, as above its acoustic resonances, so the part that a piezoelectric strain adds is left out.", "The product n³r is largest for about the same light and field as r.", "The ratio of n³r to the clamped permittivity along the field is largest for about the same light and field as r.", "The k-points, the basis and the real-space grids leave an error of up to about 8% of the largest entry of χ⁽²⁾ or of the Raman tensors. That is the program's own bound, whose part from the k-points was 2 to 25 times the true error in our tests."]}, "run_times": {"this_property": ["r²SCAN DFPT Raman tensors and χ⁽²⁾ with their ground state (14 atoms, 3×3×3 k-mesh, 4×4×4 k-mesh for the field's response in a reduced basis): 4.5 min on 16 vCPUs (Intel Xeon).", "r²SCAN DFPT Γ-point phonons, permittivity and Born charges with their ground state (14 atoms, 4×4×4 k-mesh, 4×4×4 k-mesh for the field's response in a reduced basis): 3.1 min on 16 vCPUs (AMD EPYC).", "Together these used 2.0 vCPU-hours."]}}